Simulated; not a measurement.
{"formula": "Sr2MnSnO6", "space_group": "P4/mmm", "property": "orbital make-up of the electronic states", "method": {"name": "r²SCAN+U (U = 1.7 eV on Mn), with Löwdin's projections of the states", "program": "our DFT code", "known_error": "In our tests on eleven compounds of Cr to Ni, VASP's U, which acts on other orbitals than our DFT code's, gave the d states 1 to 9 points more of the valence edge, in one made the lowest empty state another band's, and moved the d states' centre up by up to 0.4 eV and the anion's p down by up to 0.6 in the five where those were compared, while another choice of orbitals often changes a share by 10 to 60% of itself."}, "notes": ["Our DFT code projects the states on free atoms' orbitals, made orthogonal by Löwdin's method, and our own script averages over energy, so counts and shares are approximate.", "A shell's centre is the mean energy of the middle 80% of its filled states, over all its element's atoms, and its marks are the means around their 10% and 90% points. Its count includes its share of the bonds, so a formally empty shell has one too.", "What a shell has below the lowest energy that is counted, as in the 2s bands of N, O and F, is left out, so its count can be short.", "Energies are from the valence-band top, and states are counted down to −12 eV, or −17 for Sn 5s. A shell may have gaps between its marks, so its centre is a mean and needn't be a level. Weight in a distant band can pull a mark far out, and the centre too.", "The U lowers the filled states of the shell that it acts on and raises the empty ones, so these figures depend on its size.", "The shares of the highest filled and the lowest empty state are means over any states that are degenerate with them. Those within 0.3 eV can differ, since a flatter band nearby can outweigh that state.", "The rest of the states lies in shells that aren't named, such as most elements' outer s, or in no orbital, as between the atoms. Most metals' empty p shells aren't projected on, so their neighbours' counts and shares take in part of that weight.", "The empty d shell of Sr is projected on for the shares, and not for the counts.", "The d shell of Sr is wide enough to take in part of the neighbours' states, so its weight in the filled states can be too high.", "These states are calculated without spin–orbit coupling, which would split Sn 5p.", "The remaining notes are on the crystal's structure and ground state.", "In our tests on oxides, the gap in r²SCAN with a U missed measured ones by 0.5 eV on average, and was about as often too wide as too narrow.", "r²SCAN+U can choose the wrong magnetic order, or give one to a crystal that really has none."], "caution": "The crystal's structure or ground state is in some doubt; see the notes after the results.", "values": {"filled_shells": {"Mn 3d": {"electrons_per_atom": 4.8, "centre_eV": -4.16, "lower_mark_eV": -5.2, "upper_mark_eV": -1.2}, "Sn 5s": {"electrons_per_atom": 0.5, "centre_eV": -7.23, "lower_mark_eV": -8.9, "upper_mark_eV": -4.9}, "Sn 5p": {"electrons_per_atom": 0.9, "centre_eV": -4.38, "lower_mark_eV": -6.2, "upper_mark_eV": -2.0}, "O 2p": {"electrons_per_atom": 5.2, "centre_eV": -2.2, "lower_mark_eV": -5.0, "upper_mark_eV": -0.6}}, "shares_within_0.3_eV_of_the_valence_band_top_percent": {"O 2p": 97, "Sr 4d": 2, "the rest": 1}, "shares_within_0.3_eV_of_the_conduction_band_bottom_percent": {"Mn 3d": 77, "O 2p": 15, "the rest": 7}, "shares_of_the_highest_filled_state_percent": {"O 2p": 99, "the rest": 1}, "shares_of_the_lowest_empty_state_percent": {"Mn 3d": 85, "O 2p": 7, "the rest": 7}}, "structure": {"cell": {"a": 3.942, "c": 7.879}, "sites": [["Sr", "2g", 0, 0, 0.2349], ["Mn", "1c", 0.5, 0.5, 0], ["Sn", "1d", 0.5, 0.5, 0.5], ["O", "2e", 0, 0.5, 0.5], ["O", "2f", 0, 0.5, 0], ["O", "2h", 0.5, 0.5, 0.2367]], "relaxed_in": "r²SCAN+U (U = 1.7 eV on Mn)", "starting_structure": "a calculated one from the Alexandria database"}, "ground_state": {"method": "r²SCAN+U", "program": "our DFT code", "energy_above_hull_meV_per_atom": 62, "magnetic_order": "antiferromagnetic"}, "notes_on_the_results": {"notes": ["The remaining notes are on the crystal's structure and ground state.", "Another structure of this formula, one from the Materials Project in space group Fm-3m, lies 20 meV per atom below the crystal."]}, "run_times": {"this_property": ["Our DFT code, r²SCAN+U single point with density of states, 2 runs (20 atoms, 6×6×6 k-mesh, 11×11×11 k-mesh for the density of states, spin-polarised): 65 s each on 16 vCPUs (AMD EPYC).", "Of these, the runs added for the analysis of the shells (methods run: r²SCAN+U) used 17 vCPU-minutes.", "Of these, the runs added for the analysis of the band edges (methods run: r²SCAN+U) used 17 vCPU-minutes.", "A calculation may also rest on runs that weren't added for it."]}}